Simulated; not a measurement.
{"formula": "Ag2RhF5", "space_group": "Cmcm", "property": "electronic permittivity and Born charges", "method": {"name": "HSE06 perturbation theory, with the ions held, on the structure from r²SCAN", "program": "dft", "known_error": "In our tests of HSE06 on 19 crystals without moments, the electronic permittivity was typically 2% from the measured one, and at worst 35% too low."}, "notes": ["The indices and the reflectance, at normal incidence, hold well below the gap and above the vibrations, and the polarisability is by Clausius and Mossotti's relation. A single permittivity is a mean over directions, and the single index and the reflectance follow from the mean electronic permittivity. The principal indices are listed lowest first, and the birefringence is their spread.", "Tensors have x along a and y in the plane of a and b, and a Born tensor is that of the atom at its site's listed position, with a row for each direction of the field. An element's sites are numbered in the structure's order.", "The structure's stability wasn't tested in HSE06.", "The remaining notes are on the crystal's structure and ground state.", "r²SCAN puts Cu's and Ag's filled d levels too high, so such a compound's gap is typically 1 to 2 eV too narrow, and can close."], "caution": "Some of these results are doubtful; see the notes after them.", "values": {"electronic_permittivity": 2.82, "refractive_index": 1.68, "principal_refractive_indices": [1.669, 1.671, 1.701], "birefringence": 0.032, "reflectance_below_the_gap": 0.064, "electronic_polarisability_Å3_per_formula_unit": 11.5, "electronic_permittivity_tensor": [[2.79, 0, 0], [0, 2.89, 0], [0, 0, 2.79]], "born_charges_e": [{"site": "Ag", "mean": 1.37, "tensor": [[1.26, 0, 0], [0, 1.61, 0.06], [0, 0.15, 1.24]]}, {"site": "Rh", "mean": 3.01, "tensor": [[3.3, 0, 0], [0, 2.86, 0], [0, 0, 2.88]]}, {"site": "F1", "mean": -1.27, "tensor": [[-2.94, 0, 0], [0, -0.49, 0], [0, 0, -0.37]]}, {"site": "F2", "mean": -1.1, "tensor": [[-0.39, 0, 0], [0, -1.52, -0.55], [0, -0.36, -1.38]]}, {"site": "F3", "mean": -1.15, "tensor": [[-1.05, 0, 0], [0, -1.28, 0.58], [0, 0.41, -1.11]]}]}, "structure": {"cell": {"a": 3.992, "b": 12.579, "c": 10.176}, "sites": [["Ag", "8f", 0, 0.1298, 0.1046], ["Rh", "4c", 0, 0.838, 0.25], ["F", "4c", 0, 0.3182, 0.25], ["F", "8f", 0, 0.0522, 0.6137], ["F", "8f", 0, 0.2732, 0.6113]], "relaxed_in": "r²SCAN", "starting_structure": "a calculated one from the Alexandria database"}, "ground_state": {"method": "r²SCAN", "program": "dft", "energy_above_hull_meV_per_atom": 61, "magnetic_order": "none"}, "notes_on_the_results": {"notes": ["Where the gap without exact exchange is narrow or closed, as it is here, HSE06's electronic permittivity can be far off."]}, "run_times": {"this_property": ["HSE06 single point (16 atoms, 48 k-points): 16 s on 16 vCPUs (AMD EPYC).", "HSE06 DFPT permittivity and Born charges with their ground state (16 atoms, 48 k-points, further k-points of its own for the field's response): 4.5 min on 32 vCPUs (Intel Xeon).", "Together these used 2.5 vCPU-hours."]}}